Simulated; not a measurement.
{"title": "Be (adatom) + Ga (top layer) → Be (top layer) + Ga (adatom), on GaN(11-20), with its path", "sort": "an adatom's exchange into the top layer", "process": "epitaxy on GaN from the vapour, or its doping, pretreatment or contamination", "equation": "Be (adatom) + Ga (top layer) → Be (top layer) + Ga (adatom)", "surface": "GaN(11-20): the unreconstructed a-plane. It is clean. Before the step it holds one adatom, in the lowest place that was found outside the top layer. The displaced atom ends wherever the lowest path that was found leaves it, which needn't be its own lowest place.", "series": [{"series": "an adatom's exchange into the top layer, as the dopant changes (its sublattice: cation sites; crystal: GaN; face: (11-20); cover: none)", "what_changes": "the dopant", "here": "Be"}, {"series": "an adatom's exchange into the top layer, as the face changes (dopant: Be; its sublattice: cation sites; crystal: GaN; cover: none)", "what_changes": "the face", "here": "(11-20)"}, {"series": "an adatom's exchange into the top layer, as the crystal changes (dopant: Be; its sublattice: cation sites; face: (11-20); cover: none)", "what_changes": "the crystal", "here": "GaN"}], "method": {"slab": "The slab has 5 atomic layers, and was built at the bulk's r²SCAN+rVV10 lattice constants. Its lowest layer is held, as is the underside's ending of H. The top's reconstruction and cover were chosen, and weren't tested against others. For this record DFT relaxed all but the 32 held atoms of the slab's 97 (BeGa₄₀N₄₀H₁₆), in a periodic cell of 11.01 by 10.35 Å at 90° (1.14 nm²) that is 22.5 Å high.", "dft": "Plane-wave PAW DFT in our DFT code, with a cutoff of 510 eV (around which the plane waves fade out), a 2×2 mesh of k-points shifted from Γ by 0.5 and 0.5 of a step, Gaussian smearing of 0.02 eV and a dipole correction. Structures were converged on r²SCAN+rVV10's own forces, to 0.03 eV/Å unless a doubt says otherwise, by our optimiser, in which a learned potential only chooses the next point. Each energy is then a single point with a search for lower electronic states, magnetic ones included. The values in HSE06-D3(BJ), rev-vdW-DF2, RPBE and ωB97M-V are such single points on r²SCAN+rVV10's structures, and not those methods' own minima or saddles. RPBE has no dispersion term, so can put a state that dispersion binds, as it does a large adsorbed molecule, far too high.", "search": "Paths were searched with the potential PET-MAD (PET-MAD-S 1.6, learned from r²SCAN without spin), with D3(BJ) added. It relaxed 32 chains of images to 8 given ends, and found 32 paths, repeats included. 3 of the lowest paths were then tried in DFT. The record gives one that runs downhill from the gas if there is one, and otherwise the lowest, preferring those without side reactions. Each saddle has a negative curvature in DFT, and was followed down on both sides. A lower path, or another reaction altogether, may exist.", "zero_point_terms": "They are harmonic, from the vibrations of 6 atoms at and around the reacting bonds, with all the others held. Each is for r²SCAN+rVV10's own states, and needn't suit a method whose value is between others.", "warnings": "The optimiser's points go through the program's interface for dynamics, which can warn of a trajectory's energy whenever the search jumps to an unrelated structure. A real change of electronic state at a given structure shows against its single point, and is then listed as a doubt."}, "known_errors": ["This sort of step hasn't been checked against measurements. Where 17 of our saddles' energies from the gas were set against experiments, mostly for small molecules on silicon and metals, r²SCAN+rVV10 was off by 0.38 eV on average (70% of their mean size), and too low in 16. On the same structures the error was 0.30 eV (55%) in rev-vdW-DF2, 0.28 eV (51%) in RPBE.", "In 94 random steps of this kind, a second search with two to four times the tries found a path more than 0.1 eV lower, or one with no barrier, in 6, where barriers averaged 1.0 eV. Six slower ones hadn't ended, and neither search can find a mechanism that wasn't among its routes.", "On our structures, mostly of non-metals, VASP's single points repeated 133 of r²SCAN+rVV10's barriers to 0.008 eV on average (1% of their mean size), and 159 reaction energies to 0.012 eV (1%). A finer k-mesh moved such values by under 0.01 eV on average (under 1%), and by 0.17 eV at most.", "Energies are electronic ones, extrapolated to no smearing, with no zero-point, thermal or entropy terms and no spin–orbit coupling. They hold for this slab and coverage, and the slab's size wasn't varied for this case."], "reacting_bonds": {"site_and_mechanism": "the Be adatom takes a top Ga atom's place, and pushes it out onto the surface"}, "outcome": "Two saddles were found on the path.", "values": [{"quantity": "barrier", "definition": "The energy of saddle 2 less that of the surface before the step. It's the path's largest rise from a minimum to a later saddle.", "eV": {"r²SCAN+rVV10": 0.75, "HSE06-D3(BJ)": 0.74, "rev-vdW-DF2": 0.67, "RPBE": 0.61, "ωB97M-V": 0.77}, "agreement": "The slab's 4 methods with dispersion span 0.10 eV, or 13% of r²SCAN+rVV10's value.", "zero_point_term_to_add_eV": {"r²SCAN+rVV10": -0.03}}, {"quantity": "reverse barrier", "definition": "The energy of saddle 2 less that of the path's end. It's the largest such rise on the way back from the path's end.", "eV": {"r²SCAN+rVV10": 2.57, "HSE06-D3(BJ)": 2.62, "rev-vdW-DF2": 2.69, "RPBE": 2.63, "ωB97M-V": 2.7}, "agreement": "The slab's 4 methods with dispersion span 0.13 eV, or 5% of r²SCAN+rVV10's value.", "zero_point_term_to_add_eV": {"r²SCAN+rVV10": -0.05}}, {"quantity": "reaction energy", "definition": "The energy of the path's end less that of the surface before the step. It's negative where the step releases energy. The product is the minimum in which this path ends, and may not be the lowest.", "eV": {"r²SCAN+rVV10": -1.82, "HSE06-D3(BJ)": -1.87, "rev-vdW-DF2": -2.03, "RPBE": -2.02, "ωB97M-V": -1.93}, "agreement": "The slab's 4 methods with dispersion agree on the sign, and span 0.21 eV, or 12% of r²SCAN+rVV10's value. RPBE, without dispersion, has the same sign as r²SCAN+rVV10.", "zero_point_term_to_add_eV": {"r²SCAN+rVV10": 0.02}}], "rate_constants": {"about": "log₁₀ of rates in s⁻¹ over one saddle at one site, by harmonic transition-state theory. Each takes its method's energies, and r²SCAN+rVV10's quantum vibrations of the atoms that the zero-point terms cover, with those under 50 cm⁻¹ raised to that. The spread is that of the methods with dispersion. It isn't the whole error, since tunnelling, other paths, anharmonic motion and the other atoms' entropy are left out. None is given where a barrier is too low for the theory, or from a molecule that the method binds by under 3kT. They haven't been checked against measurements, and aren't rates of growth or etching.", "tables": [{"of": "From the surface before the step over saddle 2.", "rates": [{"celsius": 700, "log10_per_second": {"r²SCAN+rVV10": 9.2, "HSE06-D3(BJ)": 9.3, "rev-vdW-DF2": 9.7, "RPBE": 9.9, "ωB97M-V": 9.1}, "spread_in_decades": 0.6}, {"celsius": 900, "log10_per_second": {"r²SCAN+rVV10": 9.9, "HSE06-D3(BJ)": 9.9, "rev-vdW-DF2": 10.2, "RPBE": 10.5, "ωB97M-V": 9.8}, "spread_in_decades": 0.4}, {"celsius": 1100, "log10_per_second": {"r²SCAN+rVV10": 10.3, "HSE06-D3(BJ)": 10.4, "rev-vdW-DF2": 10.7, "RPBE": 10.9, "ωB97M-V": 10.3}, "spread_in_decades": 0.4}]}, {"of": "Backwards from the path's end over saddle 2.", "rates": [{"celsius": 700, "log10_per_second": {"r²SCAN+rVV10": -0.4, "HSE06-D3(BJ)": -0.7, "rev-vdW-DF2": -1.1, "RPBE": -0.7, "ωB97M-V": -1.1}, "spread_in_decades": 0.7}, {"celsius": 900, "log10_per_second": {"r²SCAN+rVV10": 1.8, "HSE06-D3(BJ)": 1.6, "rev-vdW-DF2": 1.3, "RPBE": 1.6, "ωB97M-V": 1.3}, "spread_in_decades": 0.5}, {"celsius": 1100, "log10_per_second": {"r²SCAN+rVV10": 3.4, "HSE06-D3(BJ)": 3.3, "rev-vdW-DF2": 3.0, "RPBE": 3.2, "ωB97M-V": 3.0}, "spread_in_decades": 0.4}]}]}, "notes": ["Where two minima follow each other on the path, the saddle between them wasn't located. They can differ in conformation or in bonding."], "states": {"about": "All of these are r²SCAN+rVV10's, unless a key names another method. An atom's number is its place in the cell, and a bonded neighbour is any atom within about 1.3 times the sum of the covalent radii, which at a saddle can be a mere contact. Energies count from the surface before the step, with any arriving gas far away. An imaginary wavenumber is from DFT's curvature along a direction that the optimiser's model gave, so its size is a lower limit. A slab's gap and edges are those of the whole thin slab at its k-points, surface states and underside included, so they aren't the material's own. Those points omit Γ, so they can overstate even the slab's gap, and serve only to compare states. The dipole is the whole cell's, and is positive where its positive end is on top.", "in_order": [{"state": "the surface before the step", "is": "a minimum", "energy_eV": 0.0, "bonded_neighbours_Å": {"Be97": "N12 1.57, Ga14 2.28, Ga30 2.63, Ga10 2.85", "Ga14": "N16 1.91, N11 1.95, N28 2.13, Be97 2.28"}, "bader_charges_e": {"Be97": 1.25, "Ga14": 0.76}, "gap_eV": {"r²SCAN+rVV10": 2.03, "HSE06-D3(BJ)": 2.72}, "band_edges_from_the_vacuum_eV": {"r²SCAN+rVV10": {"highest_filled": -5.08, "lowest_empty": -3.05}, "HSE06-D3(BJ)": {"highest_filled": -5.36, "lowest_empty": -2.65}}, "dipole_e_Å": 0.14}, {"state": "the path's start", "is": "a minimum", "energy_eV": 0.0}, {"state": "saddle 1", "is": "a saddle", "energy_eV": 0.29, "imaginary_wavenumber_per_cm": 143, "bonded_neighbours_Å": {"Be97": "N12 1.63, N28 2.06", "Ga14": "N16 1.90, N11 1.93, N28 2.46"}, "bader_charges_e": {"Be97": 1.56, "Ga14": 0.5}, "gap_eV": {"r²SCAN+rVV10": 1.8, "HSE06-D3(BJ)": 2.45}, "dipole_e_Å": 0.01, "other_bonds_since_the_reactants": "N28–Be97 formed"}, {"state": "intermediate 1", "is": "a minimum", "energy_eV": 0.28, "other_bonds_since_the_reactants": "N28–Be97 formed, and Ga14–N28 parted"}, {"state": "saddle 2", "is": "a saddle", "energy_eV": 0.75, "imaginary_wavenumber_per_cm": 263, "bonded_neighbours_Å": {"Be97": "N28 1.70, N8 2.20, Ga14 2.12", "Ga14": "N16 1.88, N11 1.95, Be97 2.12"}, "bader_charges_e": {"Be97": 1.61, "Ga14": 0.47}, "gap_eV": {"r²SCAN+rVV10": 1.8, "HSE06-D3(BJ)": 2.44}, "dipole_e_Å": 0.0, "other_bonds_since_the_reactants": "N8–Be97 and N28–Be97 formed, and N12–Be97 and Ga14–N28 parted"}, {"state": "intermediate 2", "is": "a minimum", "energy_eV": 0.42, "other_bonds_since_the_reactants": "N8–Be97 and N28–Be97 formed, and N12–Be97 and Ga14–N28 parted"}, {"state": "the path's end", "is": "a minimum", "energy_eV": -1.82, "bonded_neighbours_Å": {"Be97": "N11 1.61, N28 1.68, N16 1.72", "Ga14": "N16 1.91, Ga2 2.78, Ga18 2.95"}, "bader_charges_e": {"Be97": 1.72, "Ga14": 0.66}, "gap_eV": {"r²SCAN+rVV10": 2.4, "HSE06-D3(BJ)": 3.18}, "dipole_e_Å": 0.24, "other_bonds_since_the_reactants": "Ga2–Ga14, N11–Be97, N16–Be97 and N28–Be97 formed, and Ga10–Be97, N11–Ga14, N12–Be97, Ga14–N28 and Ga14–Be97 parted"}]}, "structures": {"about": "Positions in Å of the reacting groups and the atoms that hold them, with the vacuum along +z. The slab is periodic in its plane, so two bonded atoms may be printed a cell apart. The minima and saddles are r²SCAN+rVV10's.", "the path's start": "Ga2 6.28 10.52 13.43; N8 10.04 4.51 13.62; Ga10 6.26 5.23 13.42; N11 11.80 7.16 13.68; N12 6.52 7.10 13.73; Ga14 9.98 7.84 13.86; N16 10.07 9.74 13.65; Ga18 9.20 10.35 12.10; N28 9.17 7.14 12.02; Ga30 7.41 7.80 11.96; Be97 7.86 7.32 14.51", "saddle 1": "Ga2 6.30 10.52 13.44; N8 10.05 4.53 13.62; Ga10 6.27 5.24 13.38; N11 11.92 7.18 13.73; N12 6.61 7.09 13.61; Ga14 10.20 7.94 14.12; N16 10.16 9.79 13.69; Ga18 9.23 10.34 12.15; N28 9.07 7.12 12.10; Ga30 7.34 7.83 11.85; Be97 8.20 7.18 13.97", "saddle 2": "Ga2 6.29 10.50 13.45; N8 9.93 4.73 13.59; Ga10 6.24 5.25 13.37; N11 12.02 7.26 13.77; N12 6.61 7.05 13.62; Ga14 10.32 8.07 14.29; N16 10.17 9.87 13.75; Ga18 9.22 10.36 12.19; N28 9.08 7.03 12.06; Ga30 7.34 7.80 11.97; Be97 8.86 6.65 13.70", "the path's end": "Ga2 6.26 10.48 13.53; N8 10.06 4.53 13.65; Ga10 6.25 5.33 13.44; N11 11.74 7.23 13.53; N12 6.45 7.14 13.65; Ga14 8.59 9.68 14.81; N16 10.04 9.51 13.57; Ga18 9.15 10.35 11.99; N28 9.22 7.18 12.10; Ga30 7.40 7.77 12.09; Be97 10.30 7.85 13.20"}, "run_times": ["relaxations with the learned potential PET-MAD and D3(BJ), 5 runs (97 atoms): 33 to 100 s each on 8 vCPUs (AMD EPYC, Intel Xeon).", "r²SCAN+rVV10 relaxation in our DFT code, with the learned potential PET-MAD choosing the steps, 10 runs (97 atoms): 35 to 102 s each on 16 vCPUs (AMD EPYC, Intel Xeon).", "r²SCAN+rVV10 single point in our DFT code, with a search for lower electronic states, 16 runs (97 atoms): 73 to 224 s each on 16 vCPUs (AMD EPYC, Intel Xeon).", "search for the step's paths with the learned potential PET-MAD and D3(BJ) (97 atoms): 4,026 s on 16 vCPUs (AMD EPYC).", "r²SCAN+rVV10 search for saddles and their ends in our DFT code, with the learned potential PET-MAD choosing the steps (97 atoms): 1,374 s on 16 vCPUs (AMD EPYC).", "rev-vdW-DF2 single point in our DFT code, with a search for lower electronic states (97 atoms): 50 s on 16 vCPUs (AMD EPYC).", "RPBE single point in our DFT code, with a search for lower electronic states (97 atoms): 82 s on 16 vCPUs (AMD EPYC).", "HSE06-D3(BJ) single point in our DFT code, with a search for lower electronic states (97 atoms): 21 s on one H100.", "ωB97M-V single point in our DFT code, with a search for lower electronic states (97 atoms): 42 s on one H200.", "rev-vdW-DF2 single points on 3 structures in our DFT code, with a search for lower electronic states (97 atoms): 175 s on 16 vCPUs (AMD EPYC).", "RPBE single points on 3 structures in our DFT code, with a search for lower electronic states (97 atoms): 159 s on 16 vCPUs (AMD EPYC).", "HSE06-D3(BJ) single points on 3 structures in our DFT code, with a search for lower electronic states (97 atoms): 54 s on one H200.", "ωB97M-V single points on 3 structures in our DFT code, with a search for lower electronic states (97 atoms): 118 s on one H200.", "r²SCAN+rVV10 force constants by finite differences in our DFT code, 4 runs (97 atoms): 391 to 538 s each on 16 vCPUs (AMD EPYC)."]}